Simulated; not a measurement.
{"formula": "V6Mn5Ni", "space_group": "Immm", "property": "relaxed structure and formation energy", "method": {"name": "r²SCAN", "program": "dft", "known_error": "On magnetic metals in our tests, it missed measured formation enthalpies by 0.08 eV per atom and volumes by 2% on average. Its competing phases and elements may have used any of our builds. Put on one zero, their energies agreed within 0.13 meV per atom in nine of ten, but about one magnetic run in fifty ended in another state."}, "notes": ["A learned potential took the relaxation's first steps, and DFT finished it. No distortion of lower symmetry was looked for, except any that an order of spins or orbitals brings, so the crystal may be unstable against one.", "The hull is built from a list of measured and predicted phases of these elements, in the same method. Most of those were relaxed by a learned potential and then loosely by DFT, which in a few left the potential's cell as it was.", "In our tests the cohesive energies of 22 transition metals missed by 0.4 eV per atom on average, and a compound carries its elements' errors in proportion.", "The states at the Fermi level are averaged over about 0.1 eV.", "A label such as V1 counts that element's sites, in the structure's order.", "The formation energy is relative to bcc V, antiferromagnetic δ-Mn (lower in r²SCAN than its usual form) and ferromagnetic fcc Ni.", "Our list of phases has no other structure of this formula, so none was compared.", "r²SCAN can give a metal moments that are too large, or that the real one lacks, and can choose the wrong order.", "r²SCAN's large moments on V made several metals' volumes over 5% too large in our tests."], "values": {"formation_energy_eV_per_atom": -0.174, "energy_above_hull_meV_per_atom": 46, "cohesive_energy_eV_per_atom": 4.24, "band_gap_eV": 0.0, "states_at_fermi_level_per_eV_per_atom": 0.63, "unenhanced_sommerfeld_coefficient_mJ_per_K2_per_mol_of_atoms": 1.48, "density_g_per_cm3": 6.79, "volume_Å3_per_atom": 13.01, "magnetic_order": "ferrimagnetic", "kind_of_order_is_decided_in_this_method": true, "net_moment_μB_per_formula_unit": 0.97, "dimensions_of_bonding": 3, "is_polar": false, "nearest_neighbours_Å": {"V–Mn": 2.54, "V–Ni": 2.56}, "neighbours": {"V1": "6 Mn (2 at 2.54, 2 at 2.56 and 2 at 2.57 Å), 2 Ni at 2.57 Å and 6 V (4 at 2.96 and 2 at 2.97 Å)", "V2": "1 Ni at 2.56 Å, 7 Mn (3 at 2.56, 3 at 2.57 and 1 at 2.60 Å) and 6 V (3 at 2.96, 2 at 2.97 and 1 at 2.98 Å)", "Mn1": "8 V at 2.56 Å, 4 Mn at 2.97 Å and 2 Ni at 2.97 Å", "Mn2": "8 V at 2.57 Å and 6 Mn (4 at 2.97 and 2 at 2.98 Å)", "Mn3": "8 V (2 at 2.54, 4 at 2.56 and 2 at 2.60 Å), 2 Ni at 2.94 Å and 4 Mn (2 at 2.97 and 2 at 2.98 Å)", "Ni": "8 V (4 at 2.56 and 4 at 2.57 Å) and 6 Mn (4 at 2.94 and 2 at 2.97 Å)"}, "lowest_mixture_of_other_formulas": [{"formula": "VMn", "space_group": "Pm-3m", "share_of_atoms": 0.8, "formation_energy_eV_per_atom": -0.224, "structure_is_from": "the Materials Project"}, {"formula": "V3Ni2", "space_group": "P2/m", "share_of_atoms": 0.167, "formation_energy_eV_per_atom": -0.192, "structure_is_from": "the Materials Project"}, {"formula": "MnNi", "space_group": "Pm-3m", "share_of_atoms": 0.033, "formation_energy_eV_per_atom": -0.292, "structure_is_from": "the Materials Project"}], "energy_above_that_mixture_meV_per_atom": 46}, "structure": {"cell": {"a": 4.185, "b": 5.935, "c": 12.575}, "sites": [["V", "4g", 0, 0.2498, 0], ["V", "8l", 0, 0.2493, 0.334], ["Mn", "2b", 0, 0.5, 0.5], ["Mn", "4i", 0, 0, 0.1673], ["Mn", "4j", 0.5, 0, 0.3359], ["Ni", "2c", 0.5, 0.5, 0]], "relaxed_in": "r²SCAN", "before_relaxation": {"source": "a calculated one from the Alexandria database", "space_group": "Immm", "cell": {"a": 4.074, "b": 5.775, "c": 12.17}, "sites": [["V", "4g", 0, 0.2438, 0], ["V", "8l", 0, 0.2521, 0.3315], ["Mn", "2b", 0, 0.5, 0.5], ["Mn", "4i", 0, 0, 0.1673], ["Mn", "4j", 0.5, 0, 0.3358], ["Ni", "2c", 0.5, 0.5, 0]]}}, "run_times": {"relaxation_and_ground_state": ["The learned potential PET-OMat, first guess at the structure, which DFT may not use (12 atoms): 8 s on 4 vCPUs (Intel Xeon).", "r²SCAN single point (12 atoms, 64 k-points, spin-polarised): 2.1 min on 4 vCPUs (AMD EPYC).", "r²SCAN single point (12 atoms, 243 k-points, spin-polarised, light settings): 41 s on 16 vCPUs (AMD EPYC).", "r²SCAN relaxation, 3 runs: from 13 s (12 atoms, 243 k-points, 6 steps) to 55 s (24 atoms, 150 k-points, spin-polarised, 8 steps) on 16 vCPUs, summing to 1.8 min.", "r²SCAN single point, 2 runs (12 atoms): 14 s (320 k-points, light settings) and 17 s (576 k-points) on 4 vCPUs (AMD EPYC).", "r²SCAN single point, 77 runs (spin-polarised): from 9 s to 84 s (both of those: 12 atoms, 320 k-points, light settings) on 16 vCPUs, summing to 30 min.", "r²SCAN single point with band energies (12 atoms, 560 k-points, bands at 233 k-points, spin-polarised): 31 s on 16 vCPUs (AMD EPYC).", "Together these used 8.9 vCPU-hours."]}}